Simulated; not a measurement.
{"formula": "MgCdO2", "space_group": "I-42d", "property": "band gap under pressure", "method": {"name": "r²SCAN, from cells of slightly less and more volume with the shape and atoms relaxed, at 0 K", "program": "dft", "known_error": "In our tests of r²SCAN on nine mostly stiff crystals without moments, the gap's dE/d ln V was on average 1.0 eV from the measured one and its dE/dP 7 meV per GPa, though a soft crystal's error per GPa can be many times that."}, "notes": ["The remaining notes are on the crystal's structure and ground state.", "The gap of an oxide of Zn, Cd, In or tetravalent Sn in r²SCAN is often half the real one."], "caution": "The crystal's structure or ground state is in some doubt; see the notes after the results.", "values": {"gap_slope_with_pressure_meV_per_GPa": 15.6, "gap_slope_with_log_volume_eV": -1.8, "least_direct_gap_slope_with_log_volume_eV": -1.8, "hydrostatic_bulk_modulus_GPa": 115}, "structure": {"cell": {"a": 4.856, "c": 9.39}, "sites": [["Mg", "4a", 0, 0, 0], ["Cd", "4b", 0, 0, 0.5], ["O", "8d", 0.2089, 0.25, 0.125]], "relaxed_in": "r²SCAN", "starting_structure": "a calculated one from the Alexandria database"}, "ground_state": {"method": "r²SCAN", "program": "dft", "energy_above_hull_meV_per_atom": 111, "band_gap_eV": 1.67, "magnetic_order": "none"}, "notes_on_the_results": {"notes": ["With 2% less and more volume (steps of 0.02 in ln V), and the shape and atoms relaxed, the pressure changes by +2.39 and −2.21 GPa, which is a bulk modulus of 115 GPa. Each 1% of volume changes a by 0.25% and c by 0.50%.", "The r²SCAN gap changes by +36 meV when squeezed and by −36 meV when stretched, so dE/d ln V is −1.80 eV and dE/dP is 15.6 meV per GPa.", "The gap stays direct, so the least direct gap has nearly the same slope.", "The remaining notes are on the crystal's structure and ground state.", "Another structure of this formula, one from OQMD in space group R-3m, lies 53 meV per atom below the crystal."]}, "run_times": {"this_property": ["r²SCAN relaxation in a fixed cell, 7 runs (8 atoms, 400 k-points): from 15 s (1 step) to 26 s (3 steps) on 4 vCPUs (AMD EPYC), summing to 2.1 min.", "r²SCAN single point with band energies, 3 runs (8 atoms, 75 k-points): from 8 s (bands at 39 k-points) to 8 s (bands at 40 k-points) on 4 vCPUs (AMD EPYC), summing to 24 s.", "Together these used 9.9 vCPU-minutes."]}}